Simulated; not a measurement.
{"formula": "Sc3InS6", "space_group": "R3", "property": "point defect", "of": {"defect": "In on Sc's site", "site": ["Sc", "3a", 0, 0, 0]}, "method": {"name": "HSE06 supercell at one k-point, with the atoms held where r²SCAN left them after a search in PBEsol, and corrected for its size", "program": "VASP 6.6.1, with our DFT code for the band gap and the permittivities, and pydefect 0.10.1 for the correction"}, "notes": ["An electron that might trap itself beside it wasn't sought. This In has no valence electron left to give once the defect's charge is 0, so at +4 the further holes are on the host's atoms. Only the nearest neighbours are listed, so longer bonds may be left out.", "The remaining notes are on the crystal's structure and ground state.", "The gap in r²SCAN is typically 20 to 30% too narrow, by our tests."], "caution": "Some of these results are doubtful; see the notes after them.", "values": {"host_band_gap_eV": 2.4, "stable_charges": null, "transition_levels": [{"charges": "+4/0", "above_valence_band_eV": null, "below_conduction_band_eV": null}]}, "structure": {"cell": {"a": 6.495, "c": 17.626}, "sites": [["Sc", "3a", 0, 0, 0], ["Sc", "3a", 0, 0, 0.1958], ["Sc", "3a", 0, 0, 0.5049], ["In", "3a", 0, 0, 0.7017], ["S", "9b", 0.0015, 0.69, 0.5972], ["S", "9b", 0.0107, 0.3102, 0.0975]], "relaxed_in": "r²SCAN", "starting_structure": "a calculated one from the Alexandria database"}, "ground_state": {"method": "r²SCAN", "program": "our DFT code", "energy_above_hull_meV_per_atom": 45, "magnetic_order": "none"}, "notes_on_the_results": {"notes": ["Charges from +4 to −2 were calculated, in a supercell of 50 atoms whose images lie 9.5 Å apart. There, at one mean-value k-point, away from Γ, VASP relaxed 28 defect structures with PBEsol, and then, with r²SCAN, the best at each charge that the defect held. A relaxation stops, often at its first step in the second functional, once it is predicted to gain under 4 meV more in the first or 8 meV in the second, and that gain is counted. One that runs out of steps may have up to 50 meV left. The size correction (after Kumagai and Oba) uses a static permittivity of 20 to 23 by axis. Of three sites it is on the one that is lowest at a charge of 0, by 0.10 and 0.21 eV in PBEsol. Its other charges were started only there, and on another site its levels may differ.", "VASP then ran HSE06 on four of the defect's structures and on the perfect cell, with the atoms held. Those are the states that were stable in r²SCAN or might become so, and the hybrid hasn't tested any other charge. The valence-band top is the perfect cell's highest level, moved by r²SCAN's step from its k-point to the true top, and the gap of 2.4 eV is HSE06's by our DFT code.", "As the Fermi level rises through the gap, the defect's charge seems to go from +4 to 0. (+4/0) isn't settled: at a charge of +1, its electron might trap itself in so polar a crystal, and no distortion that would trap it was calculated. The charge of 0 may not be stable at all, since the state at a charge of +1 may lie lower. No negative state was found to be stable in the gap.", "Counting from the valence-band top, the study from r²SCAN's energies, in the same gap, has (+4/0) unsettled at 0.10 eV.", "At a charge of 0, it has 6 S at 2.53 to 2.69 Å, where Sc had 6 S at 2.55 to 2.62 Å. At a charge of +4, it has 5 S at 2.46 to 2.71 Å, where Sc had 6 S at 2.55 to 2.62 Å (of which 1 S is now 3.14 Å away), and lies 0.5 Å off the site, and one S atom has moved 2.2 Å off its site, and two S have formed a bond of 2.09 Å.", "These further numbers aren't settled. By HSE06's own states, at +4, +3, +2 and 0, (+4/0) lies 0.21 eV above the valence-band top.", "HSE06 often makes so wide a gap too narrow, by a few tenths of an eV or, in the widest, by over 2 eV, so levels may lie further from one edge or both than is given, and one just inside the true gap may be missed."], "on_the_method": {"known_error": "This sort of defect wasn't checked systematically, but donors' levels deeper than 0.1 eV were 0.3 eV from measured ones on average, and anion vacancies' 0.5 eV."}}, "run_times": {"this_property": ["Our DFT code, r²SCAN single point (10 atoms, 50 k-points): 7 s on 4 vCPUs (Intel Xeon 6975P-C).", "Our DFT code, HSE06 single point with band energies (10 atoms, 50 k-points, bands at 2 k-points): 57 s on 16 vCPUs (AMD EPYC).", "Our DFT code, r²SCAN single point with band energies (10 atoms, 98 k-points, bands at 4 k-points): 12 s on 4 vCPUs (Intel Xeon Platinum 8259CL).", "Our DFT code, r²SCAN DFPT Γ-point phonons, permittivity and Born charges with their ground state (10 atoms, 81 k-points, further k-points of its own for the field's response): 5 s on one H100 GPU.", "pydefect, finite-size charge corrections, 32 runs: 2 to 6 s each on 4 vCPUs (AMD EPYC), summing to 86 s.", "Its runs, timed or not, include those on the perfect crystal, and the semilocal search for the defect's structures."]}}